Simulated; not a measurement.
{"title": "AsH₃(g) + Cl* → AsH₂* + HCl(g), at a surface Ga atom on GaAs(111)A-2×2", "sort": "exchange with a surface group", "process": "epitaxy on GaAs from the vapour, or its doping, pretreatment or contamination", "equation": "AsH₃(g) + Cl* → AsH₂* + HCl(g)", "surface": "GaAs(111)A-2×2: one Ga vacancy in each 2×2 unit. It is clean but for the reacting site. The site is two bonded surface atoms (Ga and As), of which the first bears Cl and the second H. The step takes place at the first of those two atoms. In the equation, * marks a group on the surface.", "molecules": ["arsine"], "series": [{"series": "exchange with a surface group, as the reaction changes (crystal: GaAs; face: (111)A-2×2; cover of the other sites: none; other atom's group: H; at a surface Ga atom)", "what_changes": "the reaction", "here": "AsH₃(g) + Cl* → AsH₂* + HCl(g)"}, {"series": "exchange with a surface group, as the face changes (reaction: AsH₃(g) + Cl* → AsH₂* + HCl(g); crystal: GaAs; cover of the other sites: none; other atom's group: H; at a surface Ga atom)", "what_changes": "the face", "here": "(111)A-2×2"}, {"series": "exchange with a surface group, as the crystal changes (reaction: AsH₃(g) + Cl* → AsH₂* + HCl(g); face: (111)A-2×2; cover of the other sites: none; other atom's group: H)", "what_changes": "the crystal", "here": "GaAs, at a surface Ga atom"}], "method": {"slab": "The slab has 8 atomic layers, and was built at the bulk's r²SCAN+rVV10 lattice constants. Its lowest two layers are held, as is the underside's ending of H on three dangling bonds in four. The top's reconstruction and cover were chosen, and weren't tested against others. For this record DFT relaxed all but the 33 held atoms of the slab's 104 (Ga₄₅As₄₈H₁₀Cl), in a periodic cell of 13.83 by 13.83 Å at 60° (1.66 nm²) that is 30 Å high.", "dft": "Plane-wave PAW DFT in our DFT code, with a cutoff of 510 eV (around which the plane waves fade out), a 2×2 mesh of k-points shifted from Γ by 0.5 and 0.5 of a step, Gaussian smearing of 0.02 eV and a dipole correction. Each gas is one molecule in a box, at the same cutoff. Structures were converged on r²SCAN+rVV10's own forces, to 0.03 eV/Å unless a doubt says otherwise, by our optimiser, in which a learned potential only chooses the next point. Each energy is then a single point with a search for lower electronic states, magnetic ones included. The values in HSE06-D3(BJ), rev-vdW-DF2, RPBE and ωB97M-V are such single points on r²SCAN+rVV10's structures, and not those methods' own minima or saddles. RPBE has no dispersion term, so can put a state that dispersion binds, as it does a large adsorbed molecule, far too high.", "search": "Paths were searched with the potential PET-MAD (PET-MAD-S 1.6, learned from r²SCAN without spin), with D3(BJ) added. From 1 choice of reacting atoms it relaxed 111 poses with the bonds half made, tried to climb from 17 of them to saddles, and drove the bonds from 10 other starts, and found 21 paths, repeats included. 3 of the lowest paths were then tried in DFT. The record gives one that runs downhill from the gas if there is one, and otherwise the lowest, preferring those without side reactions. Each saddle has a negative curvature in DFT, and was followed down on both sides. A lower path, or another reaction altogether, may exist. Any barrier between the gas and the path's start wasn't searched for in DFT. For the adsorbed gas, DFT also began from a like step's form, with this step's elements put in and relaxed on a learned potential.", "zero_point_terms": "They are harmonic, from the vibrations of 10 atoms at and around the reacting bonds, with all the others held. Each is for r²SCAN+rVV10's own states, and needn't suit a method whose value is between others.", "warnings": "The optimiser's points go through the program's interface for dynamics, which can warn of a trajectory's energy whenever the search jumps to an unrelated structure. A real change of electronic state at a given structure shows against its single point, and is then listed as a doubt."}, "known_errors": ["This sort of step hasn't been checked against measurements. Where 17 of our saddles' energies from the gas were set against experiments, mostly for small molecules on silicon and metals, r²SCAN+rVV10 was off by 0.38 eV on average (70% of their mean size), and too low in 16. On the same structures the error was 0.30 eV (55%) in rev-vdW-DF2, 0.28 eV (51%) in RPBE.", "In 94 random steps of this kind, a second search with two to four times the tries found a path more than 0.1 eV lower, or one with no barrier, in 6, where barriers averaged 1.0 eV. Six slower ones hadn't ended, and neither search can find a mechanism that wasn't among its routes.", "On our structures, mostly of non-metals, VASP's single points repeated 133 of r²SCAN+rVV10's barriers to 0.008 eV on average (1% of their mean size), and 159 reaction energies to 0.012 eV (1%). A finer k-mesh moved such values by under 0.01 eV on average (under 1%), and by 0.17 eV at most.", "Energies are electronic ones, extrapolated to no smearing, with no zero-point, thermal or entropy terms and no spin–orbit coupling. They hold for this slab and coverage, and the slab's size wasn't varied for this case."], "doubts": ["Some of these results are doubtful; see the notes after them."], "reacting_bonds": {"site_and_mechanism": "the molecule's H atom bonds to the surface group's Cl atom, and the rest of the molecule stays on the surface", "bonds_to_form": ["H106–Cl104"], "bonds_to_break": ["As105–H106"], "pairs_that_the_search_drew_together": ["As105–Ga4"], "bonds_free_to_break_or_stay": ["Ga4–Cl104"]}, "outcome": "One saddle was found on the path. The path's largest rise is from the adsorbed complex to the products apart.", "values": [{"quantity": "barrier", "definition": "The energy of the saddle less that of the adsorbed complex. The path itself starts 0.11 eV above the latter, and no barrier between those two was calculated.", "eV": {"r²SCAN+rVV10": 1.36, "HSE06-D3(BJ)": 1.43, "rev-vdW-DF2": 1.24, "RPBE": 1.31, "ωB97M-V": 1.62}, "agreement": "The slab's 4 methods with dispersion span 0.38 eV, or 28% of r²SCAN+rVV10's value.", "zero_point_term_to_add_eV": {"r²SCAN+rVV10": -0.11}}, {"quantity": "saddle's energy from the gas", "definition": "The energy of the saddle less that of the reactants apart. It's negative where the saddle lies below the gas's level.", "eV": {"r²SCAN+rVV10": 0.69, "HSE06-D3(BJ)": 0.61, "rev-vdW-DF2": 0.72, "RPBE": 1.19, "ωB97M-V": 0.95}, "agreement": "The slab's 4 methods with dispersion agree on the sign, and span 0.34 eV, or 49% of r²SCAN+rVV10's value. RPBE, without dispersion, has the same sign as r²SCAN+rVV10.", "zero_point_term_to_add_eV": {"r²SCAN+rVV10": -0.05}}, {"quantity": "reverse barrier", "definition": "The energy of the saddle less that of the path's end.", "eV": {"r²SCAN+rVV10": 0.16, "HSE06-D3(BJ)": 0.22, "rev-vdW-DF2": 0.18, "RPBE": 0.23, "ωB97M-V": 0.36}, "agreement": "The slab's 4 methods with dispersion span 0.20 eV, or 125% of r²SCAN+rVV10's value.", "zero_point_term_to_add_eV": {"r²SCAN+rVV10": -0.06}}, {"quantity": "largest rise", "definition": "Each method's own largest rise from one state to a later one, between the reactants and the products, among the states that it calculated. In r²SCAN+rVV10 it's from the adsorbed complex to the products apart.", "eV": {"r²SCAN+rVV10": 1.66, "HSE06-D3(BJ)": 1.7, "rev-vdW-DF2": 1.44, "RPBE": 1.31, "ωB97M-V": 1.71}, "agreement": "The slab's 4 methods with dispersion span 0.27 eV, or 16% of r²SCAN+rVV10's value.", "zero_point_term_to_add_eV": {"r²SCAN+rVV10": -0.09}}, {"quantity": "adsorption energy", "definition": "The energy of the adsorbed complex less that of the reactants apart. It's negative where the gas binds, before it reacts. Only places near the reacting sites were searched.", "eV": {"r²SCAN+rVV10": -0.68, "HSE06-D3(BJ)": -0.82, "rev-vdW-DF2": -0.53, "RPBE": -0.12, "ωB97M-V": -0.68}, "agreement": "The slab's 4 methods with dispersion agree on the sign, and span 0.29 eV, or 43% of r²SCAN+rVV10's value. RPBE, without dispersion, has the same sign as r²SCAN+rVV10.", "zero_point_term_to_add_eV": {"r²SCAN+rVV10": 0.06}}, {"quantity": "reaction energy", "definition": "The energy of the products apart less that of the reactants apart. It's negative where the step releases energy. The surface after was relaxed from this path's end, and may not be in its lowest form.", "eV": {"r²SCAN+rVV10": 0.98, "HSE06-D3(BJ)": 0.88, "rev-vdW-DF2": 0.91, "RPBE": 0.98, "ωB97M-V": 1.03}, "agreement": "The slab's 4 methods with dispersion agree on the sign, and span 0.15 eV, or 15% of r²SCAN+rVV10's value. RPBE, without dispersion, has the same sign as r²SCAN+rVV10.", "zero_point_term_to_add_eV": {"r²SCAN+rVV10": -0.03}}, {"quantity": "reaction energy to the lowest product found", "definition": "The same equation's energy, to the lowest product of a separate search over sites and conformers, which a learned potential proposed and DFT relaxed. No path to that product was calculated. This case's series take this value. In it Ga4 is bonded to As105, As17, As13 and As14; As105 is bonded to H108, H107 and Ga4.", "eV": {"r²SCAN+rVV10": 0.6, "HSE06-D3(BJ)": 0.48, "rev-vdW-DF2": 0.55, "RPBE": 0.6, "ωB97M-V": 0.61}, "agreement": "The slab's 4 methods with dispersion agree on the sign, and span 0.13 eV, or 22% of r²SCAN+rVV10's value. RPBE, without dispersion, has the same sign as r²SCAN+rVV10."}, {"quantity": "reaction energy before anything leaves", "definition": "The energy of the path's end less that of the reactants apart.", "eV": {"r²SCAN+rVV10": 0.52, "HSE06-D3(BJ)": 0.39, "rev-vdW-DF2": 0.54, "RPBE": 0.96, "ωB97M-V": 0.58}, "agreement": "The slab's 4 methods with dispersion agree on the sign, and span 0.19 eV, or 37% of r²SCAN+rVV10's value. RPBE, without dispersion, has the same sign as r²SCAN+rVV10.", "zero_point_term_to_add_eV": {"r²SCAN+rVV10": 0.01}}, {"quantity": "desorption energy of what leaves", "definition": "The energy of the products apart less that of the path's end. It includes the surface's relaxation afterwards, and no barrier to it was searched for.", "eV": {"r²SCAN+rVV10": 0.46, "HSE06-D3(BJ)": 0.49, "rev-vdW-DF2": 0.37, "RPBE": 0.02, "ωB97M-V": 0.45}, "agreement": "The slab's 4 methods with dispersion agree on the sign, and span 0.12 eV, or 26% of r²SCAN+rVV10's value.", "zero_point_term_to_add_eV": {"r²SCAN+rVV10": -0.04}}], "rate_constants": {"about": "log₁₀ of rates in s⁻¹ over one saddle at one site, by harmonic transition-state theory. Each takes its method's energies, and r²SCAN+rVV10's quantum vibrations of the atoms that the zero-point terms cover, with those under 50 cm⁻¹ raised to that. The spread is that of the methods with dispersion. It isn't the whole error, since tunnelling, other paths, anharmonic motion and the other atoms' entropy are left out. None is given where a barrier is too low for the theory, or from a molecule that the method binds by under 3kT. They haven't been checked against measurements, and aren't rates of growth or etching.", "tables": [{"of": "From the gas over the saddle. It's for a free site and an ideal gas at 1 Torr, and holds while adsorbed molecules mostly desorb again. None is given where they would mostly fill the site. The products lie above this saddle, so the whole step can be far slower.", "rates": [{"celsius": 400, "log10_per_second": {"r²SCAN+rVV10": -2.8, "HSE06-D3(BJ)": -2.2, "rev-vdW-DF2": -3.0, "RPBE": -6.6, "ωB97M-V": -4.7}, "spread_in_decades": 2.5}, {"celsius": 550, "log10_per_second": {"r²SCAN+rVV10": -1.8, "HSE06-D3(BJ)": -1.3, "rev-vdW-DF2": -1.9, "RPBE": -4.9, "ωB97M-V": -3.4}, "spread_in_decades": 2.1}, {"celsius": 700, "log10_per_second": {"r²SCAN+rVV10": -1.0, "HSE06-D3(BJ)": -0.6, "rev-vdW-DF2": -1.2, "RPBE": -3.7, "ωB97M-V": -2.4}, "spread_in_decades": 1.8}]}, {"of": "From the adsorbed complex over the saddle. The molecule can desorb instead, so this doesn't rank gases by how readily they react. The products lie above this saddle, so the whole step can be far slower.", "rates": [{"celsius": 400, "log10_per_second": {"r²SCAN+rVV10": 2.9, "HSE06-D3(BJ)": 2.5, "rev-vdW-DF2": 3.8, "RPBE": null, "ωB97M-V": 1.0}, "spread_in_decades": 2.8}, {"celsius": 550, "log10_per_second": {"r²SCAN+rVV10": 4.7, "HSE06-D3(BJ)": 4.3, "rev-vdW-DF2": 5.4, "RPBE": null, "ωB97M-V": 3.1}, "spread_in_decades": 2.3}, {"celsius": 700, "log10_per_second": {"r²SCAN+rVV10": 5.9, "HSE06-D3(BJ)": 5.6, "rev-vdW-DF2": 6.5, "RPBE": null, "ωB97M-V": 4.5}, "spread_in_decades": 2.0}]}, {"of": "Backwards from the path's end over the saddle. The molecule can desorb instead, so this doesn't rank gases by how readily they react.", "rates": [{"celsius": 400, "log10_per_second": {"r²SCAN+rVV10": 11.0, "HSE06-D3(BJ)": 10.6, "rev-vdW-DF2": 10.9, "RPBE": null, "ωB97M-V": 9.5}, "spread_in_decades": 1.5}, {"celsius": 550, "log10_per_second": {"r²SCAN+rVV10": 11.2, "HSE06-D3(BJ)": 10.8, "rev-vdW-DF2": 11.1, "RPBE": null, "ωB97M-V": 10.0}, "spread_in_decades": 1.2}, {"celsius": 700, "log10_per_second": {"r²SCAN+rVV10": 11.3, "HSE06-D3(BJ)": 11.0, "rev-vdW-DF2": 11.2, "RPBE": null, "ωB97M-V": 10.2}, "spread_in_decades": 1.1}]}]}, "states": {"about": "All of these are r²SCAN+rVV10's, unless a key names another method. An atom's number is its place in the cell, and a bonded neighbour is any atom within about 1.3 times the sum of the covalent radii, which at a saddle can be a mere contact. Energies count from the surface before the step, with any arriving gas far away. An imaginary wavenumber is from DFT's curvature along a direction that the optimiser's model gave, so its size is a lower limit. Stiff vibrations are the harmonic ones above 1300 cm⁻¹, of the atoms around the reacting bonds alone. A slab's gap and edges are those of the whole thin slab at its k-points, surface states and underside included, so they aren't the material's own. Those points omit Γ, so they can overstate even the slab's gap, and serve only to compare states. Where a molecule has no bound empty level, its LUMO is a state of its box. The dipole is the whole cell's, and is positive where its positive end is on top.", "in_order": [{"state": "the surface before the step", "is": "a minimum", "lengths_Å": {"Ga4–Cl104": 2.19}, "stiff_vibrations_per_cm": [2164], "bonded_neighbours_Å": {"Ga4": "Cl104 2.19, As17 2.43, As13 2.47, As14 2.49", "Cl104": "Ga4 2.19"}, "bader_charges_e": {"Ga4": 0.98, "Cl104": -0.64}, "gap_eV": {"r²SCAN+rVV10": 1.35, "HSE06-D3(BJ)": 1.72}, "band_edges_from_the_vacuum_eV": {"r²SCAN+rVV10": {"highest_filled": -5.03, "lowest_empty": -3.68}, "HSE06-D3(BJ)": {"highest_filled": -5.17, "lowest_empty": -3.45}}, "dipole_e_Å": -0.41}, {"state": "the arriving gas", "is": "a molecule of AsH₃", "lengths_Å": {"As105–H106": 1.52}, "stiff_vibrations_per_cm": [2189, 2204, 2204], "bonded_neighbours_Å": {"As105": "H108 1.52, H107 1.52, H106 1.52", "H106": "As105 1.52"}, "bader_charges_e": {"As105": 0.75, "H106": -0.25}, "homo_lumo_gap_eV": {"r²SCAN+rVV10": 6.79, "HSE06-D3(BJ)": 6.85}}, {"state": "the adsorbed complex", "is": "a minimum off the path, the lowest that was found with the gas whole, which may lie at another site", "energy_eV": -0.68, "lengths_Å": {"As105–H106": 1.5, "As105–Ga3": 2.62, "As105–As13": 3.84}, "stiff_vibrations_per_cm": [2176, 2231, 2259, 2284], "bonded_neighbours_Å": {"Ga3": "As15 2.41, As13 2.42, As10 2.46, As105 2.62", "As13": "H103 1.51, Ga3 2.42, Ga25 2.43, Ga4 2.45", "As105": "H106 1.50, H107 1.50, H108 1.51, Ga3 2.62", "H106": "As105 1.50"}, "bader_charges_e": {"Ga3": 0.72, "As13": -0.32, "As105": 0.75, "H106": -0.18, "sum over the atoms from the gas": 0.16}, "gap_eV": {"r²SCAN+rVV10": 1.35, "HSE06-D3(BJ)": 1.72}, "dipole_e_Å": 0.11, "other_bonds_since_the_reactants": "Ga3–As105 formed"}, {"state": "the path's start", "is": "a minimum", "energy_eV": -0.57, "lengths_Å": {"H106–Cl104": 3.12, "As105–H106": 1.5, "As105–Ga4": 4.43, "Ga4–Cl104": 2.22}, "stiff_vibrations_per_cm": [2164, 2225, 2249, 2275], "bonded_neighbours_Å": {"Ga4": "Cl104 2.22, As17 2.41, As13 2.47, As14 2.48", "Cl104": "Ga4 2.22", "As105": "H106 1.50, H107 1.50, H108 1.51, Ga6 2.66", "H106": "As105 1.50"}, "bader_charges_e": {"Ga4": 0.96, "Cl104": -0.66, "As105": 0.75, "H106": -0.19, "sum over the atoms from the gas": 0.13}, "gap_eV": {"r²SCAN+rVV10": 1.38, "HSE06-D3(BJ)": 1.75}, "dipole_e_Å": 0.05, "other_bonds_since_the_reactants": "Ga6–As105 formed"}, {"state": "the saddle", "is": "a saddle", "energy_eV": 0.69, "lengths_Å": {"H106–Cl104": 1.5, "As105–H106": 2.05, "As105–Ga4": 4.75, "Ga4–Cl104": 2.46}, "angles_deg": {"As105–H106–Cl104": 165, "Ga4–Cl104–H106": 95}, "imaginary_wavenumber_per_cm": 462, "stiff_vibrations_per_cm": [2162, 2181, 2210], "bonded_neighbours_Å": {"Ga4": "As17 2.38, As13 2.45, As14 2.46, Cl104 2.46", "Cl104": "H106 1.50, Ga4 2.46", "As105": "H108 1.51, H107 1.51, Ga6 2.55", "H106": "Cl104 1.50"}, "bader_charges_e": {"Ga4": 0.84, "Cl104": -0.48, "As105": 0.18, "H106": 0.26}, "gap_eV": {"r²SCAN+rVV10": 1.37, "HSE06-D3(BJ)": 1.74}, "dipole_e_Å": -0.08, "other_bonds_since_the_reactants": "Ga6–As105 formed"}, {"state": "the path's end", "is": "a minimum", "energy_eV": 0.52, "lengths_Å": {"H106–Cl104": 1.31, "As105–H106": 2.67, "As105–Ga4": 4.92, "Ga4–Cl104": 2.72}, "stiff_vibrations_per_cm": [2128, 2141, 2153, 2527], "bonded_neighbours_Å": {"Ga4": "As17 2.37, As14 2.44, As13 2.44, Cl104 2.72", "Cl104": "H106 1.31, Ga4 2.72", "As105": "H108 1.53, H107 1.53, Ga6 2.48", "H106": "Cl104 1.31"}, "bader_charges_e": {"Ga4": 0.77, "Cl104": -0.35, "As105": 0.23, "H106": 0.34}, "gap_eV": {"r²SCAN+rVV10": 1.35, "HSE06-D3(BJ)": 1.72}, "dipole_e_Å": -0.07, "other_bonds_since_the_reactants": "Ga6–As105 formed"}, {"state": "the surface after the step", "is": "a minimum", "lengths_Å": {"As105–Ga4": 4.96}, "stiff_vibrations_per_cm": [2140, 2142, 2158], "bonded_neighbours_Å": {"Ga4": "As17 2.35, As14 2.42, As13 2.43", "As105": "H107 1.52, H108 1.52, Ga6 2.45"}, "bader_charges_e": {"Ga4": 0.68, "As105": 0.24}, "gap_eV": {"r²SCAN+rVV10": 1.29, "HSE06-D3(BJ)": 1.66}, "band_edges_from_the_vacuum_eV": {"r²SCAN+rVV10": {"highest_filled": -4.8, "lowest_empty": -3.51}, "HSE06-D3(BJ)": {"highest_filled": -4.94, "lowest_empty": -3.28}}, "dipole_e_Å": -0.24, "other_bonds_since_the_reactants": "Ga6–As105 formed"}, {"state": "the leaving gas", "is": "a molecule of HCl", "lengths_Å": {"H106–Cl104": 1.28}, "stiff_vibrations_per_cm": [2970], "bonded_neighbours_Å": {"Cl104": "H106 1.28", "H106": "Cl104 1.28"}, "bader_charges_e": {"Cl104": -0.29, "H106": 0.29}, "homo_lumo_gap_eV": {"r²SCAN+rVV10": 7.77, "HSE06-D3(BJ)": 8.29}}]}, "structures": {"about": "Positions in Å of the reacting groups and the atoms that hold them, with the vacuum along +z. The slab is periodic in its plane, so two bonded atoms may be printed a cell apart. The minima and saddles are r²SCAN+rVV10's.", "the path's start": "Ga4 9.25 4.19 18.03; Ga6 12.57 5.85 17.68; As13 10.42 2.15 17.25; As14 6.88 4.01 17.30; As17 10.23 6.29 17.37; Cl104 9.28 4.01 20.24; As105 12.66 5.83 20.34; H106 12.24 4.57 21.04; H107 11.89 6.79 21.21; H108 14.00 5.99 21.00", "the saddle": "Ga4 9.28 4.22 17.78; Ga6 12.52 5.81 17.90; As13 10.44 2.13 17.22; As14 6.87 4.00 17.34; As17 10.23 6.34 17.31; Cl104 9.76 4.21 20.19; As105 12.83 5.91 20.43; H106 11.06 4.95 20.06; H107 11.67 6.48 21.21; H108 12.79 4.54 21.06", "the path's end": "Ga4 9.23 4.21 17.66; Ga6 12.58 5.82 18.04; As13 10.45 2.13 17.25; As14 6.83 4.00 17.30; As17 10.27 6.31 17.37; Cl104 9.31 4.13 20.38; As105 12.85 5.94 20.50; H106 10.45 4.79 20.40; H107 11.44 6.46 20.80; H108 12.42 4.50 20.73"}, "notes_on_the_results": {"doubts": ["In the adsorbed complex, from which the barrier counts, the gas is bonded to Ga3 and not to the reacting site. By the saddle that hold has given way to Ga6–As105, and the value includes that change."]}, "run_times": ["relaxations with the learned potential PET-MAD and D3(BJ) (104 atoms): 33 s on 8 vCPUs (AMD EPYC).", "search for the step's paths with the learned potential PET-MAD and D3(BJ), 2 runs (108 atoms): 1,981 to 3,112 s each on 16 vCPUs (AMD EPYC).", "r²SCAN+rVV10 relaxation in our DFT code, with the learned potential PET-MAD choosing the steps, 12 runs (104 to 108 atoms): 168 to 1,774 s each on 16 vCPUs (AMD EPYC, AMD EPYC 9755, Intel Xeon).", "r²SCAN+rVV10 single point in our DFT code, with a search for lower electronic states, 15 runs (104 to 108 atoms): 204 to 1,132 s each on 16 vCPUs (AMD EPYC, AMD EPYC 9755, Intel Xeon).", "r²SCAN+rVV10 relaxation of a molecule in our DFT code, with the learned potential PET-MAD choosing the steps, 2 runs (2 to 4 atoms): 14 to 28 s each on 8 vCPUs (AMD EPYC, Intel Xeon).", "r²SCAN+rVV10 single point of a molecule in our DFT code, with a search for lower electronic states, 2 runs (2 to 4 atoms): 15 to 29 s each on 8 vCPUs (AMD EPYC, Intel Xeon).", "r²SCAN+rVV10 search for saddles and their ends in our DFT code, with the learned potential PET-MAD choosing the steps (108 atoms): 4,744 s on 16 vCPUs (Intel Xeon).", "rev-vdW-DF2 single point of a molecule in our DFT code, with a search for lower electronic states, 2 runs (2 to 4 atoms): 11 to 17 s each on 8 vCPUs (AMD EPYC, Intel Xeon).", "RPBE single point of a molecule in our DFT code, with a search for lower electronic states, 2 runs (2 to 4 atoms): 7 to 14 s each on 8 vCPUs (AMD EPYC, Intel Xeon).", "HSE06-D3(BJ) single point of a molecule in our DFT code, with a search for lower electronic states, 2 runs (2 to 4 atoms): 12 to 48 s each on 8 vCPUs (AMD EPYC, Intel Xeon).", "ωB97M-V single point of a molecule in our DFT code, with a search for lower electronic states, 2 runs (2 to 4 atoms): 36 to 64 s each on 8 vCPUs (AMD EPYC, Intel Xeon).", "rev-vdW-DF2 single point in our DFT code, with a search for lower electronic states, 2 runs (104 to 106 atoms): 158 to 503 s each on 16 vCPUs (AMD EPYC, Intel Xeon).", "RPBE single point in our DFT code, with a search for lower electronic states, 2 runs (104 to 106 atoms): 167 to 306 s each on 16 vCPUs (AMD EPYC, Intel Xeon).", "HSE06-D3(BJ) single point in our DFT code, with a search for lower electronic states, 2 runs (104 to 106 atoms): 37 to 48 s each on one H100.", "ωB97M-V single point in our DFT code, with a search for lower electronic states, 2 runs (104 to 106 atoms): 117 to 129 s each on one H100.", "rev-vdW-DF2 single points on 5 structures in our DFT code, with a search for lower electronic states (108 atoms): 2,431 s on 16 vCPUs (AMD EPYC 9755).", "RPBE single points on 5 structures in our DFT code, with a search for lower electronic states (108 atoms): 1,947 s on 16 vCPUs (AMD EPYC 9755).", "HSE06-D3(BJ) single points on 5 structures in our DFT code, with a search for lower electronic states (108 atoms): 259 s on one H100.", "ωB97M-V single points on 5 structures in our DFT code, with a search for lower electronic states (108 atoms): 587 s on one H100.", "r²SCAN+rVV10 force constants by finite differences in our DFT code, 6 runs (104 to 108 atoms): 1,588 to 4,954 s each on 16 vCPUs (AMD EPYC, AMD EPYC 9755, Intel Xeon).", "r²SCAN+rVV10 force constants by finite differences in our DFT code, 2 runs (2 to 4 atoms): 38 to 67 s each on 8 vCPUs (AMD EPYC, Intel Xeon).", "search for paths from the adsorbed complex with the learned potential PET-MAD and D3(BJ) (108 atoms): 1,441 s on 8 vCPUs (AMD EPYC 9755).", "r²SCAN+rVV10 search for a saddle in our DFT code, with the learned potential PET-MAD choosing the steps (108 atoms): 653 s on 16 vCPUs (AMD EPYC 9755).", "search for the lowest product with the learned potential PET-MAD and D3(BJ), 2 runs (108 atoms): 145 to 193 s each on 16 vCPUs (Intel Xeon)."]}